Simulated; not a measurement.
{"formula": "Ca0.5Ce0.5Rh2", "space_group": "Fd-3m", "property": "random alloy", "of": {"alloy": "Ca1-xCexRh2", "x": 0.5}, "method": {"name": "r²SCAN on a special quasirandom cell of 48 atoms, at 0 K and without the entropy of mixing", "program": "The DFT code, and icet 4.0 for the arrangement", "known_error": "We have no test on such alloys, and in our tests on eight alloys of two metals, the mixing energy missed the measured or fitted one by 17 meV per atom on average, and by 48 in Cu–Au."}, "notes": ["The distances are means over each shared site's 16 nearest atoms.", "The formation energy is relative to fcc Ca, fcc Ce and fcc Rh.", "r²SCAN leaves the 4f electron of trivalent Ce at the Fermi level, which can make an insulator a metal. A partly filled 4f shell has several states in r²SCAN, and a calculation can end in one that is up to 0.1 eV per atom above the lowest."], "caution": "Some of these results are doubtful; see the notes after them.", "values": {"mixing_energy_meV_per_atom": -19.2, "interaction_parameter_eV_per_shared_site": -0.231, "formation_energy_eV_per_atom": -0.615, "net_spin_moment_μB_per_atom": 0.0, "density_g_per_cm3": 9.26, "volume_Å3_per_atom": 17.69, "volume_above_vegards_law_percent": -0.6, "mean_nearest_neighbour_distances_Å": {"Ca–Ca": 3.17, "Ca–Ce": 3.27, "Ca–Rh": 3.13, "Ce–Ce": 3.32, "Ce–Rh": 3.1}}, "structure": {"origin_choice": 2, "cell": {"a": 7.515}, "sites": [[{"Ca": 0.5, "Ce": 0.5}, "8a", 0.125, 0.125, 0.125], ["Rh", "16d", 0.5, 0.5, 0.5]], "relaxed_in": "r²SCAN", "starting_structure": "one between the relaxed CaRh2 and CeRh2, both begun in the structure of CaRh2, which is a calculated one from the Materials Project"}, "ground_state": {"method": "r²SCAN", "program": "dft", "energy_above_hull_meV_per_atom": 1}, "notes_on_the_results": {"notes": ["Those differ slightly, which adds to the error of any difference between the runs, and can by itself fail a check.", "By a learned potential, CeRh2 would distort in this structure and gain 4 meV per atom. Its energy and volume leave that out, while the alloy's cell was free to distort, so the mixing energy may be too low, and the departure from Vegard's law may be the distortion's.", "Among measured and predicted phases the hull is of Ca3CeRh8 (R3m) and CeRh2 (I4/mmm), and lies 20 meV per atom below the end members in this structure, from which the mixing energy is taken.", "The mixing energy takes the end members on the cell's own k-points, and would be −19.2 meV per atom with them on their usual meshes. In our tests on small cells of metals, the k-points left errors of up to 4 meV per atom in the mixing energy.", "The cell's spins were started in the ferromagnetic order that was found for CeRh2. No other start was tried, so a lower state may exist, and a real alloy's spins may be disordered. The mixing energy is taken from each end member's own lowest state, which for CaRh2 has no moments.", "The cell ended with next to no moment.", "The structure is the supercell's average, in CaRh2's symmetry, and the atoms lie up to 0.19 Å from its sites. A learned potential took the relaxation's first steps, and DFT finished it.", "Another structure of this formula, one from Alexandria in space group F-43m, is level with the crystal, and has nearly the same volume."]}, "run_times": {"this_property": ["r²SCAN single point, 12 runs: from 5 s (6 atoms, 7×7×7 k-mesh, light settings) to 30 s (12 atoms, 256 k-points, spin-polarised, light settings) on 4 vCPUs, summing to 2.3 min.", "r²SCAN relaxation, 2 runs (6 atoms, 7×7×7 k-mesh, spin-polarised, 4 steps): 9 to 12 s each on 4 vCPUs (AMD EPYC).", "r²SCAN single point with band energies (6 atoms, 432 k-points, bands at 83 k-points): 8 s on 4 vCPUs (AMD EPYC).", "The learned potential PET-MAD, first guess at the structure, which DFT may not use (6 atoms): 15 s on 4 vCPUs (Intel Xeon).", "r²SCAN single point, 10 runs (6 atoms): from 5 s (7×7×7 k-mesh, light settings) to 21 s (1,024 k-points, spin-polarised) on 4 vCPUs (Intel Xeon), summing to 2.1 min.", "r²SCAN single point (48 atoms, 5×5×5 k-mesh): 2.5 min on 16 vCPUs (AMD EPYC).", "r²SCAN relaxation, 2 runs (6 atoms, spin-polarised, 5 steps): 13 s (5×5×5 k-mesh) and 19 s (7×7×7 k-mesh) on 4 vCPUs (Intel Xeon).", "r²SCAN relaxation, 2 runs (48 atoms, 60 k-points, spin-polarised, 3 steps): 4.1 to 6.1 min each on 16 vCPUs.", "r²SCAN single point, 3 runs (spin-polarised, light settings): from 1.7 min (6 atoms, 7×7×7 k-mesh) to 2.9 min (12 atoms, 256 k-points) on 4 vCPUs (Intel Xeon), summing to 6.3 min.", "r²SCAN single point, 4 runs (spin-polarised): from 27 s (12 atoms, 216 k-points, light settings) to 2.0 min (24 atoms, 108 k-points, light settings) on 16 vCPUs, summing to 5.3 min.", "r²SCAN relaxation, 2 runs (12 atoms, 512 k-points, spin-polarised, 5 steps): 2.4 to 5.3 min each on 16 vCPUs.", "r²SCAN single point with band energies (6 atoms, 1,024 k-points, bands at 72 k-points, spin-polarised): 26 s on 4 vCPUs (Intel Xeon).", "The learned potential PET-OMat, relaxations of the shaken end members, with the choice of their supercell (48 atoms): 38 s on 4 vCPUs (Intel Xeon).", "icet and the learned potential PET-OMat, search for a special quasirandom structure, and its relaxation to start DFT from (48 atoms): 30 s on 4 vCPUs (Intel Xeon).", "r²SCAN relaxation, unconverged (48 atoms, 60 k-points, spin-polarised, 6 steps): 12 min on 16 vCPUs (AMD EPYC).", "Together these used 11 vCPU-hours.", "Its runs, timed or not, include those on its pure end members."]}}